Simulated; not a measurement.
{"formula": "Ba2YGaTe5", "space_group": "Cmc2_1", "property": "the gap and the moments in a hybrid functional", "method": {"name": "a hybrid functional, starting from the crystal as relaxed in r²SCAN+rVV10", "program": "dft", "settings": {"hybrid": "B3LYP"}, "run_in": "B3LYP", "as_run": ["The DFT code calculated the crystal as relaxed in r²SCAN+rVV10, with no atom moved, in B3LYP, which has 20% exact exchange at every range, with parameters fitted to molecules."], "in_general": "Bands and any moments are made self-consistent in the hybrid from the ground state's magnetic order, with atoms held and without spin–orbit coupling. The less a crystal screens, the more exact exchange it needs. In our tests against 125 nonmagnetic solids' measured gaps, HSE06 was mostly nearer where PBE0 gave under 5 eV, which averaged 0.5 too wide. PBE0 was nearer above. Beyond 6.5 eV both fell short. The DFT code gives the levels and the moments, and our own scripts find the band edges among them.", "caveats": ["Spin–orbit coupling, which is left out, may narrow this gap. In our tests on 257 tellurides, pooled over methods from PBE and r²SCAN to hybrids and G₀W₀, it took 0.2 eV off the gap in the median, and up to 0.6."]}, "notes": ["The DFT code calculated the crystal as relaxed in r²SCAN+rVV10, with no atom moved, in B3LYP, which has 20% exact exchange at every range, with parameters fitted to molecules."], "values": {"band_gap_by_B3LYP_in_eV": 1.42}, "structure": {"cell": {"a": 4.467, "b": 20.16, "c": 14.149}, "sites": [["Ba", "4a", 0, 0.1215, 0], ["Ba", "4a", 0, 0.1268, 0.3612], ["Y", "4a", 0, 0.204, 0.6625], ["Ga", "4a", 0, 0.4405, 0.2609], ["Te", "4a", 0, 0.0439, 0.653], ["Te", "4a", 0, 0.2969, 0.0175], ["Te", "4a", 0, 0.3126, 0.3168], ["Te", "4a", 0, 0.3518, 0.6795], ["Te", "4a", 0, 0.4984, 0.9207]], "relaxed_in": "r²SCAN+rVV10", "starting_structure": "a measured one from the Crystallography Open Database"}, "notes_on_the_results": {"notes": ["Band gap (B3LYP): 1.42 eV, direct, at Γ. Spin–orbit coupling, which is left out, may narrow this gap. In our tests on 257 tellurides, pooled over methods from PBE and r²SCAN to hybrids and G₀W₀, it took 0.2 eV off the gap in the median, and up to 0.6. r²SCAN+rVV10's own gap is 0.70 eV, and direct."]}, "run_times": {"this_calculation": ["B3LYP single point (18 atoms, 24 k-points): 32 s on 32 vCPUs (AMD EPYC).", "B3LYP single point with band energies (18 atoms, 24 k-points, bands at 3 k-points): 80 s on 32 vCPUs (Intel Xeon).", "Together these used 60 vCPU-minutes."]}}